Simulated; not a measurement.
{"formula": "Zr", "space_group": "R-3m", "property": "electric field gradients and quadrupole couplings", "method": {"name": "r²SCAN", "program": "dft", "known_error": "In our tests on 74 crystals, 83 quadrupole couplings of various elements lay typically 10% from the measured ones, and within 25% four times in five, though small ones can be far off."}, "notes": ["The gradients are for atoms at rest. Vzz is the tensor's principal value of largest size. A coupling is the size of eQVzz/h, for the isotope's tabulated quadrupole moment Q (Stone, IAEA, INDC(NDS)-0833, 2021). A site's number counts its element's sites in the structure's order."], "values": {"sites": {"Zr1": {"Vzz_1e21_V_per_m2": 4.75, "asymmetry": 0.0, "Vzz_axis": "along c", "isotope": "91Zr", "quadrupole_coupling_size_MHz": 20.2, "highest_NQR_line_MHz": 6.07}, "Zr2": {"Vzz_1e21_V_per_m2": 3.49, "asymmetry": 0.0, "Vzz_axis": "along c", "isotope": "91Zr", "quadrupole_coupling_size_MHz": 14.9, "highest_NQR_line_MHz": 4.46}}}, "structure": {"cell": {"a": 3.239, "c": 23.323}, "sites": [["Zr", "3a", 0, 0, 0], ["Zr", "6c", 0, 0, 0.2229]], "relaxed_in": "r²SCAN", "starting_structure": "a calculated one from the Open Quantum Materials Database"}, "ground_state": {"method": "r²SCAN", "program": "dft", "energy_above_hull_meV_per_atom": 43, "magnetic_order": "none"}, "notes_on_the_results": {"notes": ["The remaining notes are on the crystal's structure and ground state.", "Another structure of this formula, a measured one (COD 9008523) in space group P6_3/mmc, lies 31 meV per atom below the crystal."]}, "run_times": {"this_property": ["r²SCAN single point with electric field gradients (3 atoms, 17,150 k-points): 13 s on 16 vCPUs (AMD EPYC).", "r²SCAN single point with electric field gradients (3 atoms, 6,272 k-points): 17 s on 4 vCPUs (AMD EPYC).", "Together these used 4.6 vCPU-minutes."]}}